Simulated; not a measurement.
{"formula": "NiPtAu", "space_group": "I4mm", "property": "electric field gradients and quadrupole couplings", "method": {"name": "r²SCAN", "program": "our DFT code", "known_error": "These runs use our DFT code's usual PAW data, as the ground state did."}, "notes": ["The gradients are for atoms at rest. Vzz is the tensor's principal value of largest size. A coupling is the size of eQVzz/h, for the isotope's tabulated quadrupole moment Q (Stone, IAEA, INDC(NDS)-0833, 2021).", "Spin–orbit coupling is left out, which can move the gradients at and beside Pt and Au. In our tests it moved some heavy elements' by next to nothing, and Bi's in Bi₂Se₃ by over half.", "We haven't compared a gradient at Pt with measurement, so the known error doesn't cover it.", "The gradients are those of the magnetic state, whose order, uneven filling of the orbitals or slight distortion can give a site a gradient or an asymmetry that the structure's symmetry forbids. Where it makes a site's atoms differ, the largest is given. An NQR line leaves out the hyperfine field of that order, which would split it.", "The remaining notes are on the crystal's structure and ground state.", "r²SCAN can give a metal moments that are too large, or that the real one lacks, and can choose the wrong order."], "caution": "Some of these results are doubtful; see the notes after them.", "values": {"sites": {"Ni": {"Vzz_1e21_V_per_m2": 4.96, "asymmetry": 0.0, "isotope": "61Ni", "quadrupole_coupling_size_MHz": 19.4, "highest_NQR_line_MHz": 9.71}, "Pt": {"Vzz_1e21_V_per_m2": 3.26, "asymmetry": 0.0}, "Au": {"Vzz_1e21_V_per_m2": 0.99, "asymmetry": 0.0, "Vzz_axis": "along c", "isotope": "197Au", "quadrupole_coupling_size_MHz": 13.1, "highest_NQR_line_MHz": 6.55}}}, "structure": {"cell": {"a": 2.794, "c": 11.19}, "sites": [["Ni", "2a", 0, 0, 0], ["Pt", "2a", 0, 0, 0.3535], ["Au", "2a", 0, 0, 0.6626]], "relaxed_in": "r²SCAN", "starting_structure": "a calculated one from the Alexandria database"}, "ground_state": {"method": "r²SCAN", "program": "our DFT code", "energy_above_hull_meV_per_atom": 87, "magnetic_order": "antiferromagnetic", "kind_of_order_is_decided_in_this_method": false}, "notes_on_the_results": {"notes": ["By Löwdin's projections in our DFT code, Au's d orbitals hold 9.71 electrons, and dxy + dx²−y² − (dxz + dyz)/2 − dz² is +0.01, with z along the axis of Vzz. These counts move charge from anions to cations, so they compare only between sites with like neighbours, and to about 0.03 electron. A positive imbalance makes Vzz more positive, but uneven p orbitals, which aren't counted, often outweigh it.", "The gradient at Pt is what is left of large parts that cancel.", "The gradient at Au is less sure than the known error says. Those of linear gold(I) were 11 to 38% too small, and those of square-planar gold(III) up to 1.9 mm/s off, most of all where the measured one is near zero.", "The gradient at Ni is less sure than the known error says. In our repeats of gradients over 0.3 × 10²¹ V/m² that passed our other checks, our DFT code's and VASP's sizes differed by over a quarter at 17 of 48 sites of Ni, against 4% of the sites of most other elements.", "At Ni and Pt, a coarser mesh of k-points may change the gradient by up to a quarter, or by 0.04 × 10²¹ V/m² where it is small.", "The remaining notes are on the crystal's structure and ground state.", "The magnetic order is undecided, since the lowest states are too close to rank with confidence."]}, "run_times": {"this_property": ["Our DFT code, r²SCAN single point with electric field gradients (6 atoms, 4,410 k-points, spin-polarised): 47 s on 16 vCPUs (Intel Xeon).", "Our DFT code, r²SCAN single point with electric field gradients on a coarser k-mesh as a check (6 atoms, 2,048 k-points, spin-polarised): 1.7 min on 4 vCPUs (Intel Xeon).", "Our DFT code, r²SCAN single point (6 atoms, 2,304 k-points, spin-polarised): 45 s on 16 vCPUs (Intel Xeon).", "Together these used 31 vCPU-minutes."]}}